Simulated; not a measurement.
{"formula": "RbBS3", "space_group": "P2_1/c", "property": "phonon spectrum", "method": {"name": "harmonic phonons by finite displacements in r²SCAN", "program": "The DFT code for the forces and phonopy 4.13 for the interpolation, with our own scripts for the force constants and sums", "known_error": "In our tests of r²SCAN on insulators without moments, the highest optical frequency at Γ, without any longitudinal shift, was typically 1.3% from the measured one (91 crystals) and the entropy at 298 K 1.2% (62), with nine in ten within about 6 and 4%, but one soft polar mode was 30% too low."}, "notes": ["The force constants are from frozen waves at 8 distinct wavevectors, on a superlattice that is at least 11 Å across.", "The LO–TO splitting is from Born charges and ε∞ found by perturbation theory with r²SCAN.", "The sums over the modes are given whether or not the crystal survives to each temperature, and leave out anharmonicity and thermal expansion.", "An instability between the calculated wavevectors could be missed, as could a weak one to a uniform strain.", "The Debye temperature is that of a Debye spectrum with the same mean frequency, and can lie far from the usual one, which rests on the sound waves.", "The dispersion's lines are in the reciprocal axes of the conventional cell, and run from Γ up to the wave that doubles the primitive cell. A point with * is interpolated, which is least sure for the lowest branches, and can make a real mode imaginary. At ζ = 0 the longitudinal modes have their shift for that direction.", "Wavevectors q are in the reciprocal axes of the conventional cell.", "The remaining notes are on the crystal's structure and ground state.", "The gap in r²SCAN is typically 20 to 30% too narrow, by our tests."], "values": {"has_imaginary_modes": false, "highest_frequency_cm-1": 756, "optical_frequencies_at_gamma_cm-1": [37, 40, 47, 49, 50, 51, 56, 57, 64, 66, 73, 77, 81, 88, 91, 93, 94, 127, 129, 144, 146, 185, 185, 227, 229, 238, 240, 244, 245, 254, 256, 268, 270, 328, 330, 341, 341, 382, 384, 400, 401, 490, 490, 501, 502, 589, 591, 611, 611, 633, 634, 677, 687, 741, 742, 750, 753], "frequencies_at_zone_boundary_cm-1": {"q = (0, 1/2, 0)": [23, 23, 28, 28, 45, 45, 50, 50, 51, 51, 56, 56, 70, 70, 74, 74, 89, 89, 108, 108, 128, 128, 146, 146, 185, 185, 228, 228, 239, 239, 245, 245, 255, 255, 269, 269, 329, 329, 341, 341, 383, 383, 401, 401, 490, 490, 502, 502, 590, 590, 611, 611, 634, 634, 687, 687, 741, 741, 751, 751], "q = (1/2, 0, 0)": [26, 38, 40, 42, 47, 47, 48, 51, 52, 54, 57, 62, 69, 71, 72, 72, 87, 94, 96, 102, 127, 133, 143, 144, 185, 186, 228, 228, 239, 240, 244, 245, 254, 255, 268, 268, 328, 329, 341, 342, 381, 383, 401, 401, 490, 490, 501, 502, 591, 592, 612, 612, 633, 635, 676, 681, 741, 748, 751, 756], "q = (1/2, 1/2, 0)": [31, 31, 39, 39, 44, 44, 49, 49, 52, 52, 57, 57, 77, 77, 81, 81, 84, 84, 98, 98, 130, 130, 143, 143, 185, 185, 228, 228, 239, 239, 245, 245, 254, 254, 268, 268, 328, 328, 341, 341, 382, 382, 401, 401, 490, 490, 502, 502, 592, 592, 612, 612, 634, 634, 679, 679, 743, 743, 754, 754], "q = (1/2, 0, 1/2)": [34, 34, 43, 43, 52, 52, 60, 60, 61, 61, 72, 72, 78, 78, 85, 85, 94, 94, 104, 104, 130, 130, 135, 135, 196, 196, 197, 197, 249, 249, 249, 249, 279, 279, 280, 280, 331, 331, 332, 332, 382, 382, 383, 383, 496, 496, 496, 496, 604, 604, 606, 606, 678, 678, 686, 686, 742, 742, 744, 744], "q = (1/2, 1/2, 1/2)": [35, 35, 39, 39, 50, 50, 60, 60, 67, 67, 70, 70, 78, 78, 85, 85, 94, 94, 103, 103, 131, 131, 133, 133, 196, 196, 196, 196, 248, 248, 251, 251, 279, 279, 280, 280, 331, 331, 332, 332, 382, 382, 383, 383, 496, 496, 496, 496, 604, 604, 606, 606, 677, 677, 687, 687, 742, 742, 744, 744], "q = (0, 0, 1/2)": [38, 38, 49, 49, 52, 52, 53, 53, 58, 58, 67, 67, 77, 77, 91, 91, 96, 96, 105, 105, 130, 130, 131, 131, 196, 196, 196, 196, 249, 249, 249, 249, 280, 280, 281, 281, 331, 331, 332, 332, 382, 382, 383, 383, 496, 496, 496, 496, 604, 604, 606, 606, 676, 676, 680, 680, 742, 742, 751, 751], "q = (0, 1/2, 1/2)": [42, 42, 43, 43, 52, 52, 55, 55, 56, 56, 66, 66, 81, 81, 89, 89, 97, 97, 104, 104, 130, 130, 132, 132, 196, 196, 196, 196, 248, 248, 250, 250, 280, 280, 281, 281, 331, 331, 331, 331, 382, 382, 383, 383, 496, 496, 496, 496, 605, 605, 606, 606, 676, 676, 679, 679, 742, 742, 751, 751]}, "dispersion_cm-1": {"(ζ, 0, 0)": {"ζ = 0": [0, 0, 0, 37, 40, 47, 49, 50, 51, 57, 58, 64, 66, 77, 80, 81, 88, 91, 93, 112, 127, 129, 144, 147, 185, 185, 227, 229, 238, 240, 244, 245, 254, 256, 268, 270, 328, 329, 341, 341, 382, 384, 400, 401, 490, 491, 501, 502, 589, 591, 611, 612, 633, 636, 677, 687, 741, 748, 750, 753], "ζ = 1/4*": [16, 26, 37, 40, 41, 43, 48, 51, 53, 55, 55, 65, 66, 73, 77, 81, 83, 92, 97, 106, 127, 131, 143, 145, 184, 186, 227, 229, 238, 240, 244, 245, 254, 256, 268, 269, 328, 329, 341, 341, 381, 384, 400, 401, 490, 491, 501, 502, 590, 591, 611, 612, 633, 636, 677, 684, 741, 748, 750, 754], "ζ = 1/2": [26, 38, 40, 42, 47, 47, 48, 51, 52, 54, 57, 62, 69, 71, 72, 72, 87, 94, 96, 102, 127, 133, 143, 144, 185, 186, 228, 228, 239, 240, 244, 245, 254, 255, 268, 268, 328, 329, 341, 342, 381, 383, 401, 401, 490, 490, 501, 502, 591, 592, 612, 612, 633, 635, 676, 681, 741, 748, 751, 756]}, "(0, ζ, 0)": {"ζ = 0": [0, 0, 0, 39, 40, 47, 49, 51, 52, 56, 57, 64, 66, 73, 77, 81, 88, 93, 94, 112, 127, 129, 145, 147, 185, 185, 227, 229, 238, 240, 244, 245, 254, 256, 268, 270, 328, 329, 341, 341, 382, 384, 400, 401, 490, 491, 501, 502, 589, 591, 611, 611, 633, 634, 687, 687, 741, 742, 750, 753], "ζ = 1/4*": [12, 15, 24, 33, 39, 47, 48, 49, 54, 55, 57, 66, 66, 69, 74, 78, 89, 89, 102, 111, 127, 129, 145, 146, 185, 185, 228, 229, 238, 240, 244, 245, 254, 256, 269, 270, 328, 329, 341, 341, 382, 383, 400, 401, 490, 490, 501, 502, 589, 590, 611, 611, 633, 634, 687, 687, 741, 741, 751, 752], "ζ = 1/2": [23, 23, 28, 28, 45, 45, 50, 50, 51, 51, 56, 56, 70, 70, 74, 74, 89, 89, 108, 108, 128, 128, 146, 146, 185, 185, 228, 228, 239, 239, 245, 245, 255, 255, 269, 269, 329, 329, 341, 341, 383, 383, 401, 401, 490, 490, 502, 502, 590, 590, 611, 611, 634, 634, 687, 687, 741, 741, 751, 751]}, "(0, 0, ζ)": {"ζ = 0": [0, 0, 0, 37, 40, 47, 49, 50, 51, 57, 64, 66, 73, 73, 77, 81, 88, 91, 93, 95, 128, 129, 144, 147, 185, 186, 227, 229, 238, 240, 244, 245, 254, 256, 268, 270, 328, 330, 341, 341, 382, 384, 400, 401, 490, 491, 501, 502, 589, 591, 611, 624, 633, 652, 677, 687, 741, 748, 750, 753], "ζ = 1/4*": [27, 28, 42, 46, 47, 49, 52, 53, 56, 60, 67, 72, 76, 85, 90, 91, 92, 95, 99, 101, 129, 130, 130, 131, 171, 172, 226, 226, 243, 244, 249, 250, 261, 262, 275, 277, 327, 328, 339, 340, 381, 383, 393, 393, 492, 492, 500, 500, 592, 594, 614, 620, 650, 661, 682, 687, 741, 746, 749, 752], "ζ = 1/2": [38, 38, 49, 49, 52, 52, 53, 53, 58, 58, 67, 67, 77, 77, 91, 91, 96, 96, 105, 105, 130, 130, 131, 131, 196, 196, 196, 196, 249, 249, 249, 249, 280, 280, 281, 281, 331, 331, 332, 332, 382, 382, 383, 383, 496, 496, 496, 496, 604, 604, 606, 606, 676, 676, 680, 680, 742, 742, 751, 751]}}, "density_of_states": {"bin_width_cm-1": 40, "percent_of_modes": [4, 20, 10, 7, 3, 4, 12, 1, 7, 6, 0, 0, 7, 0, 3, 5, 3, 3, 7]}, "mean_frequency_cm-1": 294, "mean_frequency_by_element_cm-1": {"Rb": 61, "B": 611, "S": 266}, "debye_temperature_of_the_mean_frequency_K": 564, "widest_gap_cm-1": 89, "branch_groups": [{"branches": 20, "range_cm-1": [0, 112], "kinetic_energy_percent": {"Rb": 59, "S": 38}}, {"branches": 4, "range_cm-1": [121, 147], "kinetic_energy_percent": {"S": 93}}, {"branches": 4, "range_cm-1": [168, 229], "kinetic_energy_percent": {"S": 96}}, {"branches": 8, "range_cm-1": [238, 282], "kinetic_energy_percent": {"S": 93}}, {"branches": 4, "range_cm-1": [326, 342], "kinetic_energy_percent": {"S": 95}}, {"branches": 4, "range_cm-1": [380, 401], "kinetic_energy_percent": {"S": 99}}, {"branches": 4, "range_cm-1": [490, 502], "kinetic_energy_percent": {"S": 100}}, {"branches": 4, "range_cm-1": [589, 624], "kinetic_energy_percent": {"B": 85, "S": 15}}, {"branches": 4, "range_cm-1": [633, 690], "kinetic_energy_percent": {"B": 85, "S": 15}}, {"branches": 4, "range_cm-1": [739, 756], "kinetic_energy_percent": {"B": 90, "S": 10}}], "zero_point_energy_meV_per_atom": 54.7, "vibrational_free_energy_meV_per_atom": {"50 K": 54, "100 K": 49, "200 K": 32, "298 K": 7, "600 K": -110, "1000 K": -320}, "vibrational_entropy_J_per_K_mol_atoms": {"50 K": 5.0, "100 K": 11.4, "200 K": 21.3, "298 K": 28.8, "600 K": 44.2, "1000 K": 56.4}, "isochoric_heat_capacity_J_per_K_mol_atoms": {"50 K": 7.0, "100 K": 11.6, "200 K": 17.2, "298 K": 20.2, "600 K": 23.4, "1000 K": 24.4}, "isochoric_specific_heat_at_298_K_J_per_g_K": 0.524, "mean_on_site_force_constant_N_per_m": {"Rb": 21, "B": 257, "S": 182}, "rms_displacement_along_one_axis_at_298_K_Å": {"Rb": 0.181, "B": 0.121, "S": 0.135}, "rms_displacement_along_one_axis_at_0_K_Å": {"Rb": 0.06, "B": 0.061, "S": 0.058}, "rms_displacement_by_axis_at_298_K_Å": {"Rb": {"a": 0.167, "b": 0.169, "c": 0.201}, "B": {"a": 0.13, "b": 0.125, "c": 0.103}, "S": {"a": 0.143, "b": 0.138, "c": 0.122}}}, "structure": {"cell": {"a": 7.128, "b": 11.925, "c": 5.83, "beta": 105.04}, "sites": [["Rb", "4e", 0.2412, 0.0802, 0.2976], ["B", "4e", 0.2084, 0.7317, 0.1839], ["S", "4e", 0.0557, 0.6962, 0.8731], ["S", "4e", 0.31, 0.5972, 0.348], ["S", "4e", 0.4337, 0.6772, 0.6689]], "relaxed_in": "r²SCAN", "starting_structure": "a measured one from the Crystallography Open Database"}, "ground_state": {"method": "r²SCAN", "program": "dft", "energy_above_hull_meV_per_atom": 0, "magnetic_order": "none"}, "notes_on_the_results": {"notes": ["The optical frequencies at Γ are without the shift of the longitudinal modes, which takes none above the highest.", "The zone's boundary is listed only where a wave doubles the cell. The softest mode there has 48% of its kinetic energy on S and 47% on Rb, and moves the atoms mostly along c."]}, "run_times": {"this_property": ["r²SCAN single point (20 atoms, 48 k-points): 16 s on 4 vCPUs (AMD EPYC).", "r²SCAN single point, 138 runs: from 7 s (20 atoms, 48 k-points) to 29 s (40 atoms, 24 k-points) on 16 vCPUs (AMD EPYC), summing to 44 min.", "r²SCAN DFPT permittivity and Born charges with their ground state (20 atoms, 40 k-points, further k-points of its own for the field's response): 20 s on 16 vCPUs (AMD EPYC).", "phonopy, phonon spectrum and thermal properties from given force constants (20 atoms): 4 s on 4 vCPUs (AMD EPYC).", "phonopy, phonon density of states from given force constants (20 atoms): 2 s on 4 vCPUs (AMD EPYC).", "phonopy, phonon dispersion from given force constants (20 atoms): 2 s on 4 vCPUs (AMD EPYC).", "Together these used 12 vCPU-hours."]}}